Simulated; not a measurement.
{"formula": "NaLiNpSe3", "space_group": "P2_1/m", "property": "orbital make-up of the electronic states", "method": {"name": "r²SCAN+rVV10, with Löwdin's projections of the states", "program": "our DFT code", "known_error": "In our tests on 61 crystals, our DFT code and VASP agreed within 0.05 eV on a centre and 1 point on a share nine times in ten, but another choice of orbitals often changes a share by 10 to 60% of itself, and typically moves a centre by 0.1 eV, or by 0.3 for an early metal's d and 0.7 for a metal's p."}, "notes": ["Our DFT code projects the states on free atoms' orbitals, made orthogonal by Löwdin's method, and our own script averages over energy, so counts and shares are approximate.", "A shell's centre is the mean energy of the middle 80% of its filled states, over all its element's atoms, and its marks are the means around their 10% and 90% points. Its count includes its share of the bonds, so a formally empty shell has one too.", "Energies are from the valence-band top, and states are counted down to −12 eV, or −17 for Np 6d and Se 4p. A shell may have gaps between its marks, so its centre is a mean and needn't be a level. Weight in a distant band can pull a mark far out, and the centre too.", "In reality the 5f states of Np are much changed by spin–orbit coupling and by correlation, which are left out, so their figures are only a rough guide.", "The shares of the highest filled and the lowest empty state are means over any states that are degenerate with them. Those within 0.3 eV can differ, since a flatter band nearby can outweigh that state.", "The rest of the states lies in shells that aren't named, such as most elements' outer s, or in no orbital, as between the atoms. Most metals' empty p shells aren't projected on, so their neighbours' counts and shares take in part of that weight.", "The d shell of Np is wide enough to take in part of the neighbours' states, so its weight in the filled states can be too high.", "These states are calculated without spin–orbit coupling, which would split Se 4p.", "The remaining notes are on the crystal's structure and ground state.", "A partly filled 5f shell has several states in r²SCAN, and a calculation can end in one that is up to 0.1 eV per atom above the lowest, with another gap and another ranking of the magnetic orders.", "The ground state's moments on neptunium are the spins alone, without the orbital moments that spin–orbit coupling brings. The real moments on neptunium, and their order, may be quite different, or they may vanish.", "r²SCAN puts the filled 5f levels of neptunium too high and the empty ones too low, so the real gap may be much wider than r²SCAN's.", "r²SCAN+rVV10 can choose the wrong magnetic order, or give one to a crystal that really has none."], "caution": "The crystal's structure or ground state is in some doubt; see the notes after the results.", "structure": {"cell": {"a": 7.13, "b": 4.152, "c": 9.777, "beta": 91.52}, "sites": [["Na", "2e", 0.0834, 0.25, 0.1781], ["Li", "2e", 0.7814, 0.25, 0.4831], ["Np", "2e", 0.4089, 0.25, 0.8138], ["Se", "2e", 0.089, 0.25, 0.6598], ["Se", "2e", 0.4342, 0.25, 0.3372], ["Se", "2e", 0.7282, 0.25, 0.0061]], "relaxed_in": "r²SCAN+rVV10", "starting_structure": "a calculated one from the Alexandria database"}, "values": {"filled_shells": {"Np 6d": {"electrons_per_atom": 2.3, "centre_eV": null, "lower_mark_eV": null, "upper_mark_eV": -1.0}, "Np 5f": {"electrons_per_atom": 3.9, "centre_eV": -0.81, "lower_mark_eV": -1.8, "upper_mark_eV": -0.2}, "Se 4p": {"electrons_per_atom": 4.7, "centre_eV": -1.7, "lower_mark_eV": -3.1, "upper_mark_eV": -0.5}}, "shares_within_0.3_eV_of_the_valence_band_top_percent": {"Se 4p": 54, "Np 5f": 41, "Np 6d": 2, "the rest": 2}, "shares_within_0.3_eV_of_the_conduction_band_bottom_percent": {"Np 5f": 83, "Se 4p": 10, "Np 6d": 4, "the rest": 2}, "shares_of_the_highest_filled_state_percent": {"Se 4p": 59, "Np 5f": 36, "Np 6d": 5, "the rest": 1}, "shares_of_the_lowest_empty_state_percent": {"Np 5f": 89, "Se 4p": 6, "Np 6d": 3, "the rest": 2}}, "ground_state": {"method": "r²SCAN+rVV10", "program": "our DFT code", "energy_above_hull_meV_per_atom": 28, "magnetic_order": "antiferromagnetic"}, "notes_on_the_results": {"notes": ["Part of Np 6d lies far down, among the s bands, which pull its lower mark down to −11.9 eV, and can pull its centre too, which comes out at −3.45 eV, so neither is given as a value.", "The remaining notes are on the crystal's structure and ground state.", "The crystal's relaxation moved far from the starting structure."]}, "run_times": {"this_property": ["Our DFT code, r²SCAN+rVV10 single point with density of states (24 atoms, 54 k-points, 350-point k-mesh for the density of states, spin-polarised): 11 min on 16 vCPUs (Intel Xeon)."]}}